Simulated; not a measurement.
{"formula": "SrC4O4·3H2O", "space_group": "P-1", "property": "band gap under pressure", "method": {"name": "r²SCAN+rVV10, from cells of slightly less and more volume with the shape and atoms relaxed, at 0 K", "program": "dft", "known_error": "In our tests of r²SCAN on nine mostly stiff crystals without moments, the gap's dE/d ln V was on average 1.0 eV from the measured one and its dE/dP 7 meV per GPa, though a soft crystal's error per GPa can be many times that."}, "notes": ["Its molecules, chains or layers are only weakly bound to one another, so the modulus, and any slope per GPa, is rough.", "The remaining notes are on the crystal's structure and ground state.", "The gap in r²SCAN+rVV10 is typically 20 to 30% too narrow, by our tests."], "caution": "Some of these results are doubtful; see the notes after them.", "values": {"gap_slope_with_pressure_meV_per_GPa": -35.9, "gap_slope_with_log_volume_eV": 1.45, "least_direct_gap_slope_with_log_volume_eV": 0.55, "hydrostatic_bulk_modulus_GPa": 40.3}, "structure": {"cell": {"a": 6.571, "b": 7.973, "c": 8.1, "alpha": 117.95, "beta": 95.48, "gamma": 104.98}, "sites": [["Sr", "2i", 0.0623, 0.2204, 0.3065], ["H", "2i", 0.207, 0.9134, 0.4705], ["H", "2i", 0.3147, 0.9342, 0.0548], ["H", "2i", 0.3535, 0.1058, 0.0073], ["H", "2i", 0.3694, 0.0465, 0.6779], ["H", "2i", 0.4796, 0.8018, 0.5415], ["H", "2i", 0.4931, 0.6099, 0.3769], ["C", "2i", 0.102, 0.3126, 0.8317], ["C", "2i", 0.1734, 0.4826, 0.7977], ["C", "2i", 0.2397, 0.444, 0.031], ["C", "2i", 0.3151, 0.609, 0.9937], ["O", "2i", 0.0256, 0.866, 0.2644], ["O", "2i", 0.128, 0.5107, 0.6611], ["O", "2i", 0.2395, 0.0113, 0.0228], ["O", "2i", 0.2714, 0.4233, 0.1737], ["O", "2i", 0.2739, 0.9086, 0.5814], ["O", "2i", 0.4168, 0.2695, 0.5006], ["O", "2i", 0.4448, 0.7889, 0.0906]], "relaxed_in": "r²SCAN+rVV10", "starting_structure": "a calculated one from the Materials Cloud three-dimensional crystals database, as copied in the data set Massive Atomic Diversity"}, "ground_state": {"method": "r²SCAN+rVV10", "program": "dft", "energy_above_hull_meV_per_atom": 165, "band_gap_eV": 2.9, "magnetic_order": "none"}, "notes_on_the_results": {"notes": ["With 2% less and more volume (steps of 0.02 in ln V), and the shape and atoms relaxed, the pressure changes by +0.83 and −0.78 GPa, which is a bulk modulus of 40.3 GPa. Each 1% of volume changes a by 0.42%, b by 0.15% and c by 0.49%, and the angles too.", "The r²SCAN+rVV10 gap changes by −31 meV when squeezed and by +27 meV when stretched, so dE/d ln V is 1.45 eV and dE/dP is −35.9 meV per GPa.", "The least direct gap changes by −12 meV when squeezed and by +10 meV when stretched, so its dE/d ln V is 0.55 eV and its dE/dP is −13.6 meV per GPa.", "A slope of under 1 eV in the volume is within the method's error, so even its sign is unsure.", "The remaining notes are on the crystal's structure and ground state.", "Another structure of this formula, in space group P2_1, lies 45 meV per atom below the crystal."]}, "run_times": {"this_property": ["r²SCAN+rVV10 relaxation in a fixed cell, 11 runs (36 atoms, 120 k-points): from 23 s (5 steps) to 1.7 min (6 steps) on 16 vCPUs, summing to 7.5 min.", "r²SCAN+rVV10 single point with band energies, 3 runs (36 atoms, 36 k-points, bands at 39 k-points): 7 to 9 s each on 16 vCPUs (AMD EPYC), summing to 24 s.", "Together these used 2.1 vCPU-hours."]}}